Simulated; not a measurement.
{"formula": "Nb6C5", "space_group": "C2/m", "property": "dilute substitutional solute", "of": {"solute": "O", "on_the_site_of": "C"}, "method": {"name": "r²SCAN supercell, relaxed in a fixed cell and corrected for its strain", "program": "dft", "known_error": "In pure non-magnetic metals, plain r²SCAN missed 22 measured heats of solution by 0.13 eV on average and up to 0.5, 32 changes of volume by 0.6 Å³ and up to 3.8, with transition metals' the worst, and 18 bindings with a vacancy by 0.07 eV and up to 0.2, and all three heats at saturation were 0.3 to 0.7 eV too high; no compound was checked."}, "notes": ["One atom of O took the place of one of C in a supercell of 66 atoms that repeats every 9.5 Å, and the atoms were relaxed in the fixed cell. Each of three unlike sites was calculated.", "An element's sites are numbered in the order in which the structure lists them."], "structure": {"cell": {"a": 5.491, "b": 9.49, "c": 5.48, "beta": 109.68}, "sites": [["Nb", "4i", 0.2356, 0, 0.7645], ["Nb", "8j", 0.2405, 0.1766, 0.2465], ["C", "2a", 0, 0, 0], ["C", "4g", 0, 0.3331, 0], ["C", "4h", 0, 0.1647, 0.5]], "relaxed_in": "r²SCAN", "starting_structure": "a measured one from the Crystallography Open Database"}, "values": {"replaces": "C", "site": ["C", "4h", 0, 0.1647, 0.5], "heat_of_solution_from_its_element_eV": -3.14, "chemical_potential_of_the_replaced_atom_for_that_heat_from_its_element_eV": -1.19, "heat_of_solution_at_saturation_eV": 1.0, "change_of_volume_Å3_per_solute_atom": -1.3}, "ground_state": {"method": "r²SCAN", "program": "dft", "energy_above_hull_meV_per_atom": 0, "magnetic_order": "none"}, "notes_on_the_results": {"notes": ["Its heat of solution on C3 is −3.14 eV, counted from O₂ molecules, so dissolving it gives off heat. That is for the growth of the host that favours the solute most, with a chemical potential, counted from the element at 0 K, of −1.19 eV for C, in equilibrium with solid Nb₂C from the Materials Project. The heat would be −2.79 eV on C1 and −2.73 eV on C2. At saturation the heat on C3 is 1.00 eV, with chemical potentials, counted from the elements at 0 K, of −4.15 eV for O and −1.19 eV for C, in equilibrium with solid Nb₂C from the Materials Project and solid NbO from the Materials Project. The higher the heat at saturation, the less dissolves there. The other elements' sites weren't calculated, and may be cheaper.", "With the O on C3, relaxing moves the nearest atoms: 6 Nb by 0.07 Å outwards on average. The O ends 0.03 Å off the site, and as nearest neighbours has 6 Nb at 2.29 Å. By the cell's stress and the host's bulk modulus, each atom of O would shrink the crystal by 1.3 Å³, or 11% of a mean atom's volume. This state has no moments, and no run started with one on the solute.", "On C1 the O would change the volume by −1.4 Å³, and has 6 Nb at 2.28 to 2.33 Å. On C2 it would change the volume by −0.9 Å³, and has 6 Nb at 2.22 to 2.36 Å.", "No site between the atoms was calculated. Each cell was relaxed again after the O had been pushed 0.3 Å off its place, so that no symmetry could hold it. That gained no more than 0.02 eV. A lower form may still have been missed. Zero-point motion and the entropy of vibrations are left out."]}, "run_times": {"this_property": ["Choice of a supercell: 2 s on 16 vCPUs (AMD EPYC).", "r²SCAN single point, 9 runs: from 12 s (11 atoms, 1,080 k-points) to 2.2 min (66 atoms, 180 k-points) on 16 vCPUs (AMD EPYC), summing to 8.9 min.", "r²SCAN relaxation in a fixed cell, 9 runs (66 atoms, 3×3×3 k-mesh): from 20 s (4 steps) to 75 s (6 steps) on 16 vCPUs (AMD EPYC), summing to 7.0 min.", "Together these used 4.3 vCPU-hours.", "Its runs, timed or not, include those on the perfect crystal, but not any shared ones behind its elements' energies and its competing phases."]}}